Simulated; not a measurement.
{"formula": "La2GaSi", "space_group": "P2_1/m", "property": "plasma frequency and Fermi velocity", "method": {"name": "r²SCAN", "program": "The DFT code and BoltzTraP2 26.3.1", "known_error": "In our tests on 28 metals, its plasma frequencies missed the measured ones by 13% in the median and were mostly too high, most of all in the magnets Fe and FeSn, at 1.7 and 2.6 times the measured."}, "notes": ["BoltzTraP2 interpolated the bands from 990 irreducible k-points. The sums over the Fermi surface are at 300 K, without spin–orbit coupling. The plasma frequency is Drude's, unscreened. All electrons are taken to have one mean free path λ, which isn't calculated. Correlations that make electrons heavier are left out.", "These are the figures of the magnetic order that is given, and can change much with that order.", "The remaining notes are on the crystal's structure and ground state.", "r²SCAN can give a metal moments that are too large, or that the real one lacks, and can choose the wrong order."], "values": {"plasma_frequency_eV": 2.27, "rms_fermi_velocity_1e5_m_per_s": 3.63, "resistivity_times_mean_free_path_1e-16_ohm_m2": 37.5, "lowest_plasma_frequency_eV": 1.22, "highest_plasma_frequency_eV": 3.19, "resistivity_times_mean_free_path_along_best_axis_1e-16_ohm_m2": 20.1, "resistivity_times_mean_free_path_along_worst_axis_1e-16_ohm_m2": 135}, "structure": {"cell": {"a": 6.175, "b": 4.139, "c": 8.925, "beta": 108.34}, "sites": [["La", "2e", 0.2073, 0.25, 0.4286], ["La", "2e", 0.7175, 0.25, 0.929], ["Ga", "2e", 0.6467, 0.25, 0.2815], ["Si", "2e", 0.1533, 0.25, 0.7849]], "relaxed_in": "r²SCAN", "starting_structure": "a calculated one from the Alexandria database"}, "ground_state": {"method": "r²SCAN", "program": "dft", "energy_above_hull_meV_per_atom": 0, "magnetic_order": "antiferromagnetic"}, "notes_on_the_results": {"notes": ["The plasma frequency is 3.19 eV along b, 1.93 at 2° from a and 1.22 at 2° from the normal to the ab plane, with a root mean square of 2.27. On their own k-mesh, these sums have 0.40 states per eV and atom at the Fermi level.", "The resistivity times λ is 20.1 × 10⁻¹⁶ Ω m² along b, 43.9 along a and 135 normal to the ab plane, with a harmonic mean of 37.5."]}, "run_times": {"this_property": ["r²SCAN single point with band energies, 8 runs (16 atoms, 210 k-points, spin-polarised): from 54 s (bands at 50 k-points) to 2.2 min (bands at 320 k-points) on 16 vCPUs (AMD EPYC), summing to 14 min.", "BoltzTraP2, band interpolation and Boltzmann transport, 4 runs (16 atoms, 16 bands): from 3 s (138 irreducible k-points) to 7 s (990 irreducible k-points) on 4 vCPUs (Intel Xeon), summing to 18 s.", "Together these used 3.8 vCPU-hours."]}}